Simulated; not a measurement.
{"title": "Si dissolved in CuAl₂", "series": ["Guests in CuAl₂, on the Al site", "Guests in CuAl₂, on the Cu site", "Si in intermetallic compounds, on a host atom's site"], "method": "Plane-wave PAW DFT in our DFT code, in a neutral periodic cell of the ideal crystal, of fixed size, at 0 K, with no zero-point energy or spin–orbit coupling. The learned potential PET-MAD-S 1.6 proposed starting structures, and gives none of the values. r²SCAN relaxed them with quicker settings: a 2×2×2 k-mesh, a smearing of 0.2 eV, coarser grids, larger cores for a host's late metals, and plane waves that fade out around 390 eV. r²SCAN's energies are single points at those structures, on a 6×6×5 mesh (interpolated from a coarser one) with that cutoff at 450 eV and a search for lower electronic and magnetic states, and are extrapolated from a smearing of 0.1 eV to none. PBEsol, RPBE and optB86b-vdW gave single points on the coarse mesh, with spin only where r²SCAN has moments and with those structures stretched to each one's own lattice, and take r²SCAN's correction for the mesh.", "definitions": "A solution energy is that of putting one guest atom in the crystal, and is positive where that costs energy. The guest comes from diamond-cubic Si. A removed host atom goes to a reservoir at either of two limits. Each is where the host meets that pure element (face-centred cubic Cu; face-centred cubic Al) or, if that comes first, where the other element's vacancies cost nothing. Each method has its own limits, which are named as in r²SCAN. These are outer bounds, which ignore antisites, the host's other compounds and any that the guest would form. A relaxation volume is by how much the defect would swell the crystal at a fixed shape (which the bulk modulus also assumes), from the cell's pressure. The strain energy is roughly what that swelling would take off the solution energy, and hasn't been taken off. A route's highest saddle includes the making of any vacancy, and so is its activation energy in equilibrium, along its easiest direction. Routes and sites that aren't listed aren't compared, and may be lower.", "known_errors": "These solution energies haven't been checked against measurements. In compounds, activation energies were on average 51% off the measured ones, and 9 of 10 were too high. That misses our mark for the values. In tests, a final mesh 1.6 times as dense moved 9 solution energies by 0.03 eV on average (0.9% of their size, and 0.06 eV at most). Cells of twice the size moved 15 solution energies by 0.05 eV on average (1.4% of their size, and 0.19 eV at most). VASP in our DFT code's place moved 9 solution energies by 0.01 eV on average (0.3% of their size, and 0.03 eV at most).", "host": {"name": "CuAl₂", "structure": "the θ phase", "space_group": "I4/mcm (140)", "r²SCAN lattice constants, Å": [6.001, 6.001, 4.801], "r²SCAN bulk modulus, GPa": 114, "supercell": "96 sites, at least 12 Å from their images", "formation energy, eV per atom": {"r²SCAN": -0.16, "PBEsol": -0.17, "RPBE": -0.15, "optB86b-vdW": -0.16}, "r²SCAN mean Bader charges, e": {"Cu": -2.1, "Al": 1.06}, "r²SCAN chemical potentials, in eV from the pure elements'": {"Cu-rich": {"Cu": 0.0, "Al": -0.24}, "Al-rich": {"Cu": -0.48, "Al": 0.0}}}, "sites": {"on the Cu site": {"solution energy, eV": {"against pure Cu": {"r²SCAN": 0.95, "PBEsol": 0.7, "RPBE": 0.72, "optB86b-vdW": 0.76}, "Cu-rich": {"r²SCAN": 0.95, "PBEsol": 0.7, "RPBE": 0.72, "optB86b-vdW": 0.76}, "Al-rich": {"r²SCAN": 0.47, "PBEsol": 0.18, "RPBE": 0.26, "optB86b-vdW": 0.28}}, "agreement": "r²SCAN, PBEsol, RPBE and optB86b-vdW put its value against pure Cu from 0.70 to 0.95 eV, a spread of 26% of r²SCAN's value.", "in r²SCAN": {"guest's nearest atoms' distances, Å": {"Cu": [2.35, 2.35], "Al": [2.64, 2.64, 2.64, 2.65, 2.65, 2.65, 2.65, 2.65]}, "guest's Bader charge, e": -2.13, "guest's Bader volume, Å³": 24.2, "guest's moment, μB": 0.0, "relaxation volume, Å³": 4.2, "those distances in the perfect crystal, Å": {"Cu": [2.4, 2.4], "Al": [2.56, 2.56, 2.56, 2.56, 2.56, 2.56, 2.56, 2.56]}, "guest's distance from the site, Å": 0.0, "largest move of a host atom, Å": 0.09, "strain energy of the fixed cell, eV": 0.0, "atoms around the guest (x y z from it, Å)": "Cu 0.00 0.00 -2.35; Cu 0.00 0.00 2.35; Al 0.97 -2.13 1.23; Al 2.13 -0.97 -1.23; Al -0.98 -2.12 -1.23; Al -2.13 0.98 -1.23; Al -2.13 -0.98 1.23; Al -0.97 2.13 1.23; Al 0.98 2.13 -1.23; Al 2.13 0.98 1.24"}}, "on the Al site": {"solution energy, eV": {"against pure Al": {"r²SCAN": 0.53, "PBEsol": 0.27, "RPBE": 0.42, "optB86b-vdW": 0.41}, "Cu-rich": {"r²SCAN": 0.29, "PBEsol": 0.0, "RPBE": 0.19, "optB86b-vdW": 0.17}, "Al-rich": {"r²SCAN": 0.53, "PBEsol": 0.27, "RPBE": 0.42, "optB86b-vdW": 0.41}}, "agreement": "r²SCAN, PBEsol, RPBE and optB86b-vdW put its value against pure Al from 0.27 to 0.53 eV, a spread of 49% of r²SCAN's value.", "in r²SCAN": {"guest's nearest atoms' distances, Å": {"Cu": [2.51, 2.51, 2.51, 2.52], "Al": [2.57, 2.82, 2.83, 3.1, 3.1, 3.1, 3.1, 3.21, 3.21, 3.23, 3.23]}, "guest's Bader charge, e": -0.68, "guest's Bader volume, Å³": 19.1, "guest's moment, μB": 0.0, "relaxation volume, Å³": -1.7, "those distances in the perfect crystal, Å": {"Cu": [2.56, 2.56, 2.56, 2.56], "Al": [2.7, 2.85, 2.85, 3.07, 3.07, 3.07, 3.07, 3.19, 3.19, 3.19, 3.19]}, "guest's distance from the site, Å": 0.01, "largest move of a host atom, Å": 0.14, "strain energy of the fixed cell, eV": 0.0, "atoms around the guest (x y z from it, Å)": "Cu -0.95 -2.00 1.19; Cu 2.00 0.95 1.19; Cu 2.00 0.95 -1.19; Cu -0.95 -2.00 -1.19; Al -1.82 1.82 0.00; Al 1.07 -1.07 -2.38; Al 1.07 -1.07 2.38; Al -0.01 1.92 -2.43; Al -1.92 0.01 -2.43; Al -1.92 0.01 2.43; Al -0.01 1.92 2.44; Al 3.01 -1.11 0.00; Al 1.11 -3.01 0.00; Al 1.10 3.04 0.00; Al -3.04 -1.10 0.00"}}}, "compared": {"Cu-rich": {"lowest of these sites": {"r²SCAN": "Al site", "PBEsol": "Al site", "RPBE": "Al site", "optB86b-vdW": "Al site"}, "each route's highest saddle over the guest on its lowest site, eV": {"by Al vacancies": {"r²SCAN": 1.74, "PBEsol": 1.93, "RPBE": 1.7, "optB86b-vdW": 1.77}}}, "Al-rich": {"lowest of these sites": {"r²SCAN": "Cu site", "PBEsol": "Cu site", "RPBE": "Cu site", "optB86b-vdW": "Cu site"}, "each route's highest saddle over the guest on its lowest site, eV": {"by Al vacancies": {"r²SCAN": 2.05, "PBEsol": 2.28, "RPBE": 2.08, "optB86b-vdW": 2.14}}}}, "run_times": ["r²SCAN relaxation of the perfect supercell, in our DFT code (96 atoms): 31 s on 16 vCPUs (AMD EPYC).", "r²SCAN single points at the full cutoff, on the fine mesh with a search for lower electronic states, and on the coarse mesh, in our DFT code, 3 runs (96 atoms): 413 to 483 s each on 16 vCPUs (AMD EPYC).", "single points in PBEsol, RPBE, optB86b-vdW, in our DFT code, 3 runs (96 atoms): 53 to 105 s each on 8 vCPUs (AMD EPYC).", "relaxations of a reference crystal or molecule in each functional, in our DFT code, 8 runs (1 to 8 atoms): 5 to 119 s each on 8 vCPUs (AMD EPYC).", "a search for single sites' forms with the learned potential PET-MAD-S 1.6, which only proposes structures, 2 runs (96 atoms): 56 to 95 s each on 4 vCPUs (AMD EPYC, Intel Xeon).", "r²SCAN relaxations of one site, in our DFT code, 2 runs (96 atoms): 26 to 43 s each on 8 vCPUs (AMD EPYC)."]}